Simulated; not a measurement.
{"formula": "BaAu2Te2S6", "space_group": "P-1", "property": "band gap", "method": {"name": "HSE06, without phonons or spin–orbit coupling, but for the values that name the coupling", "program": "dft", "known_error": "In our tests on 150 semiconductors to which it gave 1 to 4 eV, HSE06 missed the measured gap by 0.3 eV on average, and was up to about 1 eV too narrow in ionic ones."}, "notes": ["HSE06's band edges were sought on its k-mesh, at points where the ground state's bands lie at or near their edges, and where its own levels pointed to a narrower gap. So a place that symmetry doesn't fix is usually taken from those bands, and is only rough.", "The change that spin–orbit coupling makes to the gap is from HSE06 made self-consistent with it.", "In our tests on 16 gaps under 4 eV, HSE06 with the coupling was 0.2 eV narrower than measured on average, and it can be 1 eV narrower in an ionic crystal.", "Coordinates of k are in the reciprocal axes of the conventional cell."], "values": {"band_gap_eV": 2.57, "gap_type": "indirect", "valence_top_at": "near k = (0.04, −0.53, 0.44)", "conduction_bottom_at": "zone-boundary point k = (0, 0.5, 0)", "least_direct_gap_eV": 2.73, "least_direct_gap_at": "near k = (0.06, −0.54, 0.34)", "band_gap_with_spin_orbit_eV": 2.46, "least_direct_gap_with_spin_orbit_eV": 2.6}, "structure": {"cell": {"a": 7.32, "b": 7.456, "c": 8.05, "alpha": 118.72, "beta": 86.32, "gamma": 117.21}, "sites": [["Ba", "1a", 0, 0, 0], ["Au", "2i", 0.2185, 0.8726, 0.5174], ["Te", "2i", 0.3414, 0.668, 0.0339], ["S", "2i", 0.0911, 0.7912, 0.2236], ["S", "2i", 0.3607, 0.9295, 0.793], ["S", "2i", 0.3901, 0.5145, 0.2116]], "relaxed_in": "r²SCAN+rVV10", "starting_structure": "a calculated one from the Alexandria database"}, "ground_state": {"method": "r²SCAN+rVV10", "program": "dft", "energy_above_hull_meV_per_atom": 141, "band_gap_eV": 1.98, "band_gap_with_spin_orbit_eV": 1.87, "magnetic_order": "none"}, "run_times": {"this_property": ["HSE06 single point with band energies, 2 runs (11 atoms): 15 s (12 k-points, bands at 4 k-points) and 28 s (36 k-points, bands at 13 k-points) on 16 vCPUs (AMD EPYC).", "HSE06+SOC single point with band energies (11 atoms, 12 k-points, bands at 4 k-points): 85 s on 16 vCPUs (AMD EPYC).", "Together these used 34 vCPU-minutes."]}}